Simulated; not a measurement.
{"formula": "FePCl8", "space_group": "Pbcm", "property": "band gap", "method": {"name": "HSE06, without phonons or spin–orbit coupling", "program": "dft", "known_error": "In our tests on 44 magnetic insulators of 3d metals, HSE06 missed the measured gap, mostly an edge of absorption, by 0.7 eV on average, and was usually too wide."}, "notes": ["Excitations within a partly filled d shell can absorb light far below this gap.", "Coordinates of k are in the reciprocal axes of the conventional cell.", "The remaining notes are on the crystal's structure and ground state.", "r²SCAN+U+rVV10 can choose the wrong magnetic order, or give one to a crystal that really has none."], "values": {"band_gap_eV": 3.76, "gap_type": "indirect", "valence_top_at": "Γ", "conduction_bottom_at": "zone-boundary point k = (0.5, 0, 0)", "least_direct_gap_eV": 3.82, "least_direct_gap_at": "zone-boundary point k = (0.5, 0, 0)", "sizes_of_the_largest_moments_within_atomic_spheres_μB": {"Fe": 3.93, "Cl": 0.16}}, "structure": {"cell": {"a": 5.981, "b": 13.582, "c": 13.644}, "sites": [["Fe", "4d", 0.2479, 0.0247, 0.25], ["P", "4c", 0.5453, 0.25, 0], ["Cl", "4d", 0.183, 0.1862, 0.25], ["Cl", "4d", 0.3885, 0.501, 0.25], ["Cl", "8e", 0.114, 0.5405, 0.6142], ["Cl", "8e", 0.2631, 0.7018, 0.1053], ["Cl", "8e", 0.3537, 0.144, 0.5467]], "relaxed_in": "r²SCAN+U+rVV10 (U = 2.5 eV on Fe)", "starting_structure": "a calculated one from the Materials Project"}, "ground_state": {"method": "r²SCAN+U+rVV10", "program": "dft", "energy_above_hull_meV_per_atom": 0, "band_gap_eV": 2.87, "magnetic_order": "antiferromagnetic"}, "run_times": {"this_property": ["HSE06 single point with band energies (40 atoms, 6 k-points, bands at 6 k-points, spin-polarised): 85 s on 32 vCPUs (Intel Xeon)."]}}